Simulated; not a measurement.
{"formula": "Na2HfSi2O7", "space_group": "P-1", "property": "doping limits", "method": {"name": "r²SCAN supercells of the charged native defects, at one k-point, corrected for their size, and set against HSE06's band edges", "program": "VASP 6.6.1, with our DFT code for the band edges and the permittivity, and pydefect 0.10.1 for the correction", "known_error": "Where two crystals' limits differed by 0.75 eV or more, the one with the lower value had reached the higher measured carrier density in 26 of 26 p-type pairs, mostly against three oxides, and 36 of 47 n-type ones, and in wide gaps the limits can be too hopeful by 0.7 eV or more."}, "notes": ["The limits are from vacancies of Na, Hf, Si and O; the vacancy of a whole Si₂O₇ ion; interstitial Na, Hf, Si and O; the antisites O on Na, O on Hf, O on Si, Na on O, Hf on O, Hf on Na, Si on O, Si on Na and Na on Hf. Of the sites of O, only three were calculated. Net charges are in brackets, with any spin. With its electrons paired, each is taken at its usual charges, or, if it has none, at growing charges of both signs, up to one that is too great for it, and beyond 4 only as far as its ions' full charges lead. Unpaired electrons are tried where one of those states has a level for them. A listed state needn't be the defect's stable one anywhere in the gap, and at a high charge may include carriers that the host traps beside it. No molecular ion was calculated as an interstitial. The supercell has 96 atoms, and its images lie 10.6 Å apart. There, at one mean-value k-point, away from Γ, VASP relaxed 184 defect structures with PBEsol, and then, with r²SCAN, each defect's best at each charge that it held. A relaxation stops, often at its first step in the second functional, once it is predicted to gain under 4 meV more in the first or 8 meV in the second, and that gain is counted. One that runs out of steps may have up to 50 meV left. The size correction (after Kumagai and Oba) uses a static permittivity of 8.0 to 12.0 by axis.", "A limit is the Fermi level at which the first of these native defects costs nothing, and says nothing of whether a dopant dissolves or is shallow.", "The remaining notes are on the crystal's structure and ground state.", "The gap in r²SCAN is typically 20 to 30% too narrow, by our tests."], "values": {"host_band_gap_eV": 6.48, "p_type_limit_above_valence_band_eV": 1.69, "n_type_limit_below_conduction_band_eV": 1.43, "growth_for_these_limits": "the best for each doping"}, "structure": {"cell": {"a": 5.43, "b": 6.558, "c": 8.839, "alpha": 70.98, "beta": 87.72, "gamma": 86.04}, "sites": [["Na", "2i", 0.2399, 0.3875, 0.1057], ["Na", "2i", 0.2604, 0.1539, 0.5072], ["Hf", "2i", 0.2783, 0.7925, 0.2725], ["Si", "2i", 0.1867, 0.5606, 0.6643], ["Si", "2i", 0.2737, 0.8516, 0.8549], ["O", "2i", 0.0363, 0.0092, 0.7863], ["O", "2i", 0.0978, 0.5062, 0.326], ["O", "2i", 0.2196, 0.6139, 0.8348], ["O", "2i", 0.2167, 0.7804, 0.5138], ["O", "2i", 0.3218, 0.7849, 0.0438], ["O", "2i", 0.3879, 0.3713, 0.6627], ["O", "2i", 0.4738, 0.0701, 0.2463]], "relaxed_in": "r²SCAN", "starting_structure": "a calculated one from the Materials Cloud three-dimensional crystals database, as copied in the data set Massive Atomic Diversity"}, "ground_state": {"method": "r²SCAN", "program": "our DFT code", "energy_above_hull_meV_per_atom": 0, "magnetic_order": "none"}, "notes_on_the_results": {"notes": ["Aligned by the mean electrostatic potential, HSE06's valence-band top lies 0.79 eV below r²SCAN's, and its conduction-band bottom 0.27 eV above r²SCAN's, whose gap is 5.41 eV with the supercell's settings. These values leave out spin–orbit coupling, which hardly changes the ground state's gap. HSE06 can make a gap this wide too narrow, and both limits too hopeful. In our tests the limits were up to 0.7 eV too hopeful in main-group oxides and nitrides, and the gaps fell shortest in salts, while those of titanates and a tantalate were about right. The chemical potentials are bounded by the crystal's competing phases, calculated in our DFT code with r²SCAN at 0 K, and by O₂ at 1000 K and 1 bar, with free energies from CODATA and the NIST-JANAF tables. Any lower form of its own formula is ignored.", "p-type limit: 1.69 eV, counted from the valence-band top into the gap. With the Fermi level there, interstitial Na (+) costs nothing. This is in the growth that favours p-type doping most, with chemical potentials, counted from the elements at 0 K, of −2.72 eV for Na, −9.41 eV for Hf, −6.90 eV for Si and −1.10 eV for O, in equilibrium with O₂ gas at 1000 K and 1 bar, solid Na₂HfSi₄O₁₁ (structure by analogy) and solid HfSiO₄ from the Materials Project. The limit depends on how stable solid Na₂HfSi₄O₁₁ really is, for which only a predicted structure was used.", "In that growth, with the Fermi level at the valence-band top, the formation energies, in the order in which the donors would pin it, are −1.69 eV for interstitial Na (+), −3.55 eV for Hf on Na (3+), −3.30 eV for Na on O (3+), −1.91 eV for the O vacancy (2+), −2.49 eV for interstitial Hf (4+), −3.04 eV for the Si₂O₇ vacancy (6+), −2.74 eV for Hf on O (6+), −0.72 eV for Si on Na (3+), −0.72 eV for the Si₂O₇ vacancy (5+, spin 1/2), −0.74 eV for Si on O (6+), −0.37 eV for Hf on O (5+, spin 1/2), 0.14 eV for Si on O (5+, spin 1/2), 0.40 eV for interstitial Si (4+), 0.37 eV for interstitial Hf (3+, spin 1/2), 1.15 eV for Si on O (4+), 0.66 eV for Na on O (2+, spin 1/2), 1.04 eV for interstitial Si (3+, spin 1/2), 0.72 eV for Hf on Na (2+, spin 1/2), 1.69 eV for Hf on O (4+), 1.83 eV for Si on Na (2+, spin 1/2), 4.81 eV for Hf on O (3+, spin 1/2), 5.03 eV for Si on O (3+, spin 1/2), 8.22 eV for O on Hf (3+, spin 3/2), 5.52 eV for O on Si (2+), 3.02 eV for the O vacancy (+, spin 1/2), 3.26 eV for Na on O (+), 6.95 eV for Si on O (2+), 3.87 eV for O on Na (+), 8.50 eV for O on Hf (2+, spin 1), 9.01 eV for Hf on O (2+), 5.94 eV for O on Si (+, spin 1/2), 9.31 eV for O on Hf (+, spin 1/2), 11.35 eV for Si on O (+, spin 1/2) and 13.75 eV for Hf on O (+, spin 1/2). For a lower form of interstitial Si (4+), a lower form of Si on O (6+) and a lower form of Si on O (3+, spin 1/2) there is only a rough estimate from PBEsol, by which each would pin the Fermi level later. Interstitial Na (+) has 8 O at 2.38 to 2.76 Å, 1 Na at 2.71 Å and 1 Si at 2.71 Å.", "n-type limit: 1.43 eV, counted from the conduction-band bottom into the gap. With the Fermi level there, the Na vacancy (−) costs nothing. This is in the growth that favours n-type doping most, with chemical potentials, counted from the elements at 0 K, of −0.60 eV for Na, −2.17 eV for Hf, 0.00 eV for Si and −4.71 eV for O, in equilibrium with elemental Si, solid Na₄Hf₂Si₃O₁₂ from the Materials Project and solid Na₂SiO₃ from the Materials Project.", "In that growth, with the Fermi level at the conduction-band bottom, the formation energies, in the order in which the acceptors would pin it, are −1.43 eV for the Na vacancy (−), −0.85 eV for interstitial O (2−), −1.47 eV for the Hf vacancy (4−), −1.10 eV for Na on Hf (3−), −0.73 eV for O on Na (3−), −0.60 eV for the Si vacancy (4−), 0.41 eV for O on Si (6−), 1.75 eV for O on Hf (6−), 2.74 eV for O on Si (5−, spin 1/2), 1.16 eV for Si on O (2−), 3.26 eV for O on Hf (5−, spin 1/2), 2.13 eV for the Hf vacancy (3−, spin 1/2), 3.09 eV for Si on O (4−), 2.64 eV for the Si vacancy (3−, spin 1/2), 2.77 eV for Na on O (3−), 2.22 eV for O on Na (2−, spin 1/2), 4.45 eV for O on Si (4−), 2.48 eV for Na on O (2−, spin 1/2), 5.08 eV for O on Hf (4−), 2.84 eV for Na on Hf (2−, spin 1/2), 7.84 eV for Hf on O (5−, spin 1/2), 8.46 eV for Hf on O (4−), 2.40 eV for Na on O (−), 2.42 eV for Si on O (−, spin 1/2), 7.39 eV for O on Si (3−, spin 1/2), 7.50 eV for Hf on O (3−, spin 1/2), 8.19 eV for O on Hf (3−, spin 1/2), 2.73 eV for interstitial O (−, spin 1/2), 7.68 eV for Hf on O (2−, spin 1), 10.72 eV for O on Si (2−), 5.42 eV for O on Na (−), 12.32 eV for O on Hf (2−), 7.31 eV for Hf on O (−, spin 1/2), 14.00 eV for O on Si (−, spin 1/2) and 16.71 eV for O on Hf (−, spin 1/2). Where a defect costs more at a greater charge, by these energies it never takes that charge with the Fermi level in the gap. For a lower form of O on Na (3−), a lower form of Hf on O (4−), Si on O (3−) and Si on O (5−) there is only a rough estimate from PBEsol, by which each would pin the Fermi level later. Around the Na vacancy (−), its 5 nearest O (at first 2.36 to 2.55 Å away) move about 0.1 Å outwards.", "O on Na (3+), O on Na (2+), O on Hf (4+), O on Si (4+) and O on Si (3+) are left out, since each doesn't hold that charge here, and takes electrons from the valence band or from distant atoms. Whether a defect holds a charge was tested only in PBEsol or r²SCAN, so a state that is left out might be held with the Fermi level between r²SCAN's band edge and HSE06's. One of the runs for O on Hf (6−) gave no usable energy, so a cheaper form may have been missed."]}, "run_times": {"this_property": ["Our DFT code, r²SCAN single point (24 atoms, 45 k-points): 7 s on 16 vCPUs (AMD EPYC).", "Our DFT code, HSE06 single point (24 atoms, 18 k-points): 53 s on 16 vCPUs (AMD EPYC).", "Our DFT code, r²SCAN single point with band energies (24 atoms, 72 k-points, bands at 4 k-points): 9 s on 16 vCPUs (AMD EPYC).", "Our DFT code, r²SCAN DFPT Γ-point phonons, permittivity and Born charges with their ground state (24 atoms, 45 k-points, further k-points of its own for the field's response): 70 s on 16 vCPUs (AMD EPYC).", "pydefect, finite-size charge corrections, 255 runs: 1 to 4 s each on 4 vCPUs, summing to 9.5 min.", "Its runs, timed or not, include those on the perfect crystal, and any on an element, but not those behind its hull of competing phases."]}}